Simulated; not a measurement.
{"formula": "HfRh2", "space_group": "Cmmm", "property": "Bader charges", "method": {"name": "r²SCAN, with Bader's analysis of the density", "program": "our DFT code", "known_error": "In our tests on over 100 crystals, our DFT code's and VASP's mean charges of an element differed by 0.01 e in the median, and by about 0.3 e at most, in perchlorates, where our DFT code's match a calculation with all the electrons."}, "notes": ["Sites are numbered by element in the order of the structure's list, and are given only where an element's atoms differ by 0.05 e or more.", "A Bader charge is not an oxidation state: in a salt it's usually smaller, and in an alloy it also counts how the atoms share the space.", "Our own script averages the atoms' charges, and gives any maximum of the density on a bond between two like atoms of a non-metal or metalloid to those atoms.", "Electrons between the atoms, as in an electride, count as an atom's unless the density has a maximum there.", "The values leave out spin–orbit coupling."], "values": {"mean_charges_e": {"Hf": 1.69, "Rh": -0.85}, "charges_of_unlike_sites_e": {"Rh1": -0.65, "Rh2": -0.73, "Rh3": -1.0}, "mean_basin_volumes_Å3": {"Hf": 12.4, "Rh": 17.3}}, "structure": {"cell": {"a": 3.972, "b": 12.398, "c": 3.828}, "sites": [["Hf", "4i", 0, 0.3497, 0], ["Rh", "2a", 0, 0, 0], ["Rh", "2c", 0.5, 0, 0.5], ["Rh", "4j", 0, 0.1659, 0.5]], "relaxed_in": "r²SCAN", "starting_structure": "a calculated one from the Alexandria database"}, "ground_state": {"method": "r²SCAN", "program": "our DFT code", "energy_above_hull_meV_per_atom": 6, "magnetic_order": "none"}, "run_times": {"this_property": ["Our DFT code, r²SCAN single point with Bader charges (6 atoms, 972 k-points): 32 s on 4 vCPUs (AMD EPYC)."]}}